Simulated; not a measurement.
{"formula": "Zr3NiGa3", "space_group": "C2/m", "property": "optical response and colour of a metal", "method": {"name": "r²SCAN", "program": "dft", "known_error": "In our tests on 21 metals, its reflectance near 633 nm missed the measured one by 4 percentage points in the median, but by 19 to 28 in copper, TiN and AuAl₂, and in an earlier test by 38 in VN."}, "notes": ["The spectrum is that of independent particles, without local fields or spin–orbit coupling. The free electrons' damping isn't calculated, but taken as 0.1 eV. The transitions between bands are smeared by 0.1 eV, and their lifetimes, which would smooth peaks and dips, are left out.", "A reflectance is a flat surface's at normal incidence, and the colour is that of its mirror reflection in daylight. They and ε are means over polarisations. The film is free-standing and has that mean ε, and the sunlight is AM1.5G. The sphere is far smaller than the wavelength, and a value for a range is a mean over photon energy.", "The lowest plasmon is taken as the first energy at which ε₁ rises through zero with an ε₂ under 2, or under 5 if that zero is sharp. The strongest peak of energy loss can lie far higher. Over 8 eV ε₁ often grazes zero, so the plasmon can be many eV wide, and another zero could have counted. Its energy hasn't been tested against measurement."], "values": {"unscreened_plasma_energy_of_free_electrons_eV": 2.58, "least_unscreened_plasma_energy_over_polarisations_eV": 2.0, "polarisation_of_plasmon_and_onset": "in the direction in which the crystal conducts best", "lowest_plasmon_eV": 15.92, "interband_onset_eV": null, "reflectance_percent": {"450 nm": 43, "550 nm": 45, "633 nm": 48, "650 nm": 49}, "permittivity_at_633_nm": {"ε1": 1.3, "ε2": 16}, "interband_ε2": {"0.5 eV": 78, "0.75 eV": 46, "1 eV": 30, "1.25 eV": 21, "1.5 eV": 20, "2 eV": 15, "3 eV": 12, "5 eV": 9.7}, "colour_CIELAB": {"L*": 73, "a*": 2, "b*": 3, "C*": 4}, "sunlight_absorbed_by_an_opaque_piece_percent": 47, "daylight_through_a_10_nm_film_percent": 31, "width_of_hyperbolic_range_eV": 0.0, "absorption_of_a_small_sphere_in_water_um2_per_um3": {"400 to 700 nm": 16, "700 to 1350 nm": 6.6}, "mean_interband_ε2_from_800_to_2500_nm": 35}, "structure": {"cell": {"a": 10.052, "b": 3.975, "c": 13.22, "beta": 109.5}, "sites": [["Zr", "4i", 0.0251, 0, 0.3787], ["Zr", "4i", 0.1059, 0, 0.9222], ["Zr", "4i", 0.2397, 0, 0.2303], ["Ni", "4i", 0.2619, 0, 0.6097], ["Ga", "4i", 0.3608, 0, 0.458], ["Ga", "4i", 0.3839, 0, 0.9247], ["Ga", "4i", 0.4744, 0, 0.7673]], "relaxed_in": "r²SCAN", "starting_structure": "a calculated one from the Alexandria database"}, "ground_state": {"method": "r²SCAN", "program": "dft", "energy_above_hull_meV_per_atom": 37, "magnetic_order": "none"}, "notes_on_the_results": {"notes": ["The free electrons' plasma energy is 2.58 eV (2.9 at 13° from a, 2.8 along b and 2.0 at 32° from c). The plasmon is given for light polarised in the direction in which the crystal conducts best. That polarisation's ε₁ first rises through zero at 1.46 eV, but with an ε₂ of 18 that is too damped to count as a plasmon. The lowest zero that is sharp, or has little loss, is the plasmon at 15.92 eV.", "For light polarised in the direction in which the crystal conducts best, the ε₂ of the transitions between bands is already over 1 at 0.3 eV, the lowest energy that is looked at, so no onset is given. A clear window, in which it stays under 1 just above the plasmon, is looked for only where the plasmon lies under 5 eV.", "At 633 nm, depending on the polarisation, the reflectance runs from 45 to 51%, a contrast of 6 points.", "The absorption of a small sphere of it in water has no strong, clear peak between 0.5 and 5 eV, but rises to 42 μm² per μm³ by 5 eV. The sphere's plasmon needs ε₁ near −3.5 and a small ε₂.", "From 5.52 eV to 6.46 eV, ε₁ is negative for one polarisation and positive for another, and that is the widest of several such stretches. But to count as hyperbolic it has to be larger in size than ε₂ in both, and no such range is 0.05 eV wide. Within that stretch it comes nearest at 5.64 eV, where ε is −1.1 + 10i along b and 2.1 + 9.7i along a."]}, "run_times": {"this_property": ["r²SCAN single point with independent-particle optics (14 atoms, 288 k-points, 144-point k-mesh for the optics, 208 bands, k·p interpolation between the k-points): 68 s on 16 vCPUs (AMD EPYC)."]}}